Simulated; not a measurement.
{"formula": "Sc6Zr2Ti", "space_group": "P4_2/mnm", "property": "relaxed structure and formation energy", "method": {"name": "r²SCAN", "program": "dft", "known_error": "On alloys and other crystals with few anions or none in our tests, it missed measured formation enthalpies by 0.05 eV per atom and volumes by 1.5% on average. Its competing phases and elements may have used any of our builds. Put on one zero, their energies agreed within 0.13 meV per atom in nine of ten, but about one magnetic run in fifty ended in another state."}, "notes": ["A learned potential took the relaxation's first steps, and DFT finished it. No distortion of lower symmetry was looked for, except any that an order of spins or orbitals brings, so the crystal may be unstable against one.", "The hull is built from a list of measured and predicted phases of these elements, in the same method. Most of those were relaxed by a learned potential and then loosely by DFT, which in a few left the potential's cell as it was.", "In our tests the cohesive energies of 22 transition metals missed by 0.4 eV per atom on average, and a compound carries its elements' errors in proportion.", "The states at the Fermi level are averaged over about 0.1 eV.", "A label such as Sc1 counts that element's sites, in the structure's order.", "Our list of phases has no other structure of this formula, so none was compared.", "r²SCAN can give a metal moments that are too large, or that the real one lacks, and can choose the wrong order."], "structure": {"cell": {"a": 9.7, "c": 4.524}, "sites": [["Sc", "4f", 0.3393, 0.3393, 0], ["Sc", "8i", -0.002, 0.6764, 0], ["Zr", "4g", 0.3411, 0.6589, 0], ["Ti", "2a", 0, 0, 0]], "relaxed_in": "r²SCAN", "before_relaxation": {"source": "a calculated one from the Alexandria database", "space_group": "P4_2/mnm", "cell": {"a": 9.61, "c": 4.492}, "sites": [["Sc", "4f", 0.338, 0.338, 0], ["Sc", "8i", 0.0002, 0.6762, 0], ["Zr", "4g", 0.3425, 0.6575, 0], ["Ti", "2a", 0, 0, 0]]}}, "values": {"formation_energy_eV_per_atom": 0.083, "energy_above_hull_meV_per_atom": 88, "cohesive_energy_eV_per_atom": 4.39, "band_gap_eV": 0.0, "states_at_fermi_level_per_eV_per_atom": 1.12, "unenhanced_sommerfeld_coefficient_mJ_per_K2_per_mol_of_atoms": 2.64, "density_g_per_cm3": 3.9, "volume_Å3_per_atom": 23.65, "magnetic_order": "antiferromagnetic", "kind_of_order_is_decided_in_this_method": true, "net_moment_μB_per_formula_unit": 0.0, "dimensions_of_bonding": 3, "is_polar": false, "nearest_neighbours_Å": {"Sc–Zr": 3.1, "Sc–Ti": 3.14}, "neighbours": {"Sc1": "4 Zr (2 at 3.10 and 2 at 3.35 Å), 2 Ti at 3.16 Å and 6 Sc (4 at 3.18 and 2 at 3.28 Å) [cuboctahedron]", "Sc2": "1 Ti at 3.14 Å, 3 Zr (2 at 3.16 and 1 at 3.33 Å) and 8 Sc at 3.18 to 3.42 Å [cuboctahedron]", "Zr": "10 Sc at 3.10 to 3.35 Å and 2 Ti at 3.14 Å [cuboctahedron]", "Ti": "8 Sc (4 at 3.14 and 4 at 3.16 Å) and 4 Zr at 3.14 Å [cuboctahedron]"}, "lowest_mixture_of_other_formulas": [{"formula": "Sc", "share_of_atoms": 0.639}, {"formula": "ScZr8", "space_group": "P6/mmm", "share_of_atoms": 0.25, "formation_energy_eV_per_atom": -0.02, "structure_is_by_analogy": true}, {"formula": "Ti", "share_of_atoms": 0.111}], "energy_above_that_mixture_meV_per_atom": 88}, "notes_on_the_results": {"notes": ["The formation energy is relative to hcp Sc (ferromagnetic in r²SCAN, unlike the real metal; the moments lower that metal by about 40 meV per Sc atom), ω-Zr (lower in r²SCAN than its usual form) and ω-Ti (lower in r²SCAN than its usual form)."]}, "run_times": {"relaxation_and_ground_state": ["The learned potential PET-MAD, first guess at the structure, which DFT may not use (18 atoms): 15 s on 4 vCPUs (AMD EPYC).", "r²SCAN single point, 2 runs (18 atoms, spin-polarised): 2.7 min (24 k-points) and 3.2 min (72 k-points, light settings) on 4 vCPUs (Intel Xeon).", "r²SCAN relaxation, 4 runs (18 atoms, 90 k-points): from 19 s (5 steps) to 49 s (spin-polarised, 5 steps) on 16 vCPUs, summing to 2.5 min.", "r²SCAN single point, 8 runs (18 atoms): from 14 s (72 k-points, light settings) to 57 s (72 k-points, spin-polarised, light settings) on 4 vCPUs (Intel Xeon), summing to 5.2 min.", "r²SCAN single point, 9 runs: from 16 s (18 atoms, 275 k-points) to 94 s (36 atoms, 48 k-points, spin-polarised, light settings) on 16 vCPUs (Intel Xeon), summing to 6.5 min.", "r²SCAN single point with band energies (18 atoms, 275 k-points, bands at 121 k-points, spin-polarised): 2.2 min on 16 vCPUs (Intel Xeon).", "Together these used 3.8 vCPU-hours."]}}